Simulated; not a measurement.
{"step": "CH3C(CH2)CH2* → tmm* + H*", "abbreviations": {"tmm": "trimethylenemethane, C4H6"}, "face": "Mo(111)", "about": "Part of a network of reactions for the thermal atomic layer deposition of Mo on itself. The slab was cut from the crystal at rev-vdW-DF2's lattice (a = 3.149 Å), and is 9.7 Å thick, with its lowest 50% of atoms held. In rev-vdW-DF2 its surface energy is 8% above that of the lowest face that was tried, (110). In rev-vdW-DF2's tests of this slab with Cl, CO and an adatom, a finer k-mesh than the energies' moved an energy of adsorption by up to 0.03 eV (1.5%), a wider cell (where the site was the same) by 0.010 eV (0.6%), and more held layers by 0.06 eV (3.7%), where the percentages are of those energies' mean size.", "method": "Plane-wave PAW DFT in our DFT code. rev-vdW-DF2 made the structures and vibrations, from starts that learned potentials proposed, and r²SCAN+rVV10, optB88-vdW and RPBE are single points on those structures. optB88-vdW is close kin to rev-vdW-DF2, so their agreement shows little, and RPBE has no dispersion, so it binds large fragments too weakly. A star marks what is adsorbed. Each fragment is alone in its cell on a clean face, where a film that grows is crowded and rough. Energies are electronic, with no zero-point energy unless they say so. The slab is Mo84, with its lowest 42 atoms held, in a cell of 1.20 nm² by 27.5 Å, with a dipole correction. Its k-mesh is 2×2 shifted for structures and 3×3 shifted for energies, which are extrapolated from a Gaussian smearing of 0.2 eV. Each energy had a search for lower electronic states. rev-vdW-DF2's also tested for a magnet, and the other methods have spin only where it found one. Wavenumbers are with the slab held still, so by the reduced mass the stretch of a bond to one of its atoms is too low, by up to about half where that atom is much the lighter. Reactants and products are each at their lowest found, and apart, from runs that aren't among those timed here. Atoms count as bonded within 1.22 times the sum of their covalent radii plus 0.1 Å, and hollows of different stacking aren't told apart.", "search": "The learned potential PET-MAD began 18 scans and 40 guesses with the bonds half made, and refined the lowest, which it also tried at 24 other places. Another learned potential climbed from 32 copies of the lowest tops. DFT tried 4 of the lowest paths, and a lower one may exist. Moves between sites and conformers are taken to be faster than the step. One calculator jumped between all these structures, which is the likely cause of any warning on its trajectory's energy.", "known_errors": ["Against 15 barriers of small molecules on Ru, Rh, Ir and NiAl, derived from measurements (three are those of functionals that match molecular beams, one of them RPBE), the mean absolute error was 0.41 eV (46% of the mean size) in rev-vdW-DF2, 0.50 (55%) in r²SCAN+rVV10, 0.35 (39%) in optB88-vdW and 0.16 (18%) in RPBE. On average rev-vdW-DF2 put the 7 from the gas 0.56 eV (77%) too low, the 5 splittings on the surface 0.29 eV (31%) too low and the 3 recombinations 0.28 eV (22%) too high. In rev-vdW-DF2, 29 differences between them of over 0.2 eV (0.87 on average) were 58% off, and 86% had the right sign. So rev-vdW-DF2 missed our pass mark (0.2 eV and 25%, with differences under 50% off and 85% right in sign). RPBE met it. Trends between faces are barely tested. No measured case had a halogen, a precursor or a large ligand, or was on Mo or a silicide.", "A random 162 steps were searched again on PET-MAD alone, about three times as hard and from another seed. In rev-vdW-DF2 its top was over 0.1 eV lower (about 14% of a typical barrier) in 24, and that much higher in 11. Only 10 of the lower ones were converged saddles that lead to the products, and those were at most 0.5 eV lower.", "As a test of the program alone, VASP made r²SCAN+rVV10 single points on the same structures for 1099 steps of smaller fragments without spin. Its barriers differed from our DFT code's by a mean 0.004 eV (0.6% of their mean size), and by at most 0.03."], "outcome": "The top is a saddle that was converged on DFT's forces, with a negative curvature along its mode. DFT relaxations from its two sides gave the structures before and after it. Those could stop at 0.05 eV/Å, so either may be a shelf and no true minimum.", "top_above_the_reactants_eV": {"rev-vdW-DF2": 0.34, "r²SCAN+rVV10": 0.36, "optB88-vdW": 0.42, "RPBE": 0.46, "range": "0.12 eV, 30% of their mean size (0.08 eV without RPBE)"}, "reaction_energy_eV": {"rev-vdW-DF2": -0.43, "r²SCAN+rVV10": -0.5, "optB88-vdW": -0.43, "RPBE": -0.39, "range": "0.11 eV, 25% of their mean size (0.07 eV without RPBE)", "signs": "agree"}, "rates": {"about": "By transition-state theory, at kT/h over the highest in free energy of the top and the two sides, with no tunnelling, diffusion or count of equivalent paths. Where two fragments meet, a constant is per site, and is to be multiplied by both coverages. The adsorbate's atoms vibrate harmonically on a rigid slab, with imaginary modes and those under 50 cm⁻¹ raised to that, which understates the entropy of what is loosely bound.", "°C": [200, 300, 400], "forward": {"rev-vdW-DF2_zero_point_change_to_the_top_eV": -0.14, "rev-vdW-DF2_prefactor_over_the_top_at_300_°C_per_s": "2.1e+12", "log10_rate_constant_per_s": {"rev-vdW-DF2": [10.1, 10.5, 10.8], "r²SCAN+rVV10": [9.9, 10.4, 10.7], "optB88-vdW": [9.3, 9.8, 10.2], "RPBE": [8.9, 9.5, 9.9], "range": [1.2, 1.0, 0.9], "range_without_RPBE": [0.8, 0.7, 0.6]}}, "backward": {"rev-vdW-DF2_zero_point_change_to_the_top_eV": 0.01, "rev-vdW-DF2_prefactor_over_the_top_at_300_°C_per_s": "3.9e+12", "log10_rate_constant_per_s": {"rev-vdW-DF2": [4.3, 5.8, 6.8], "r²SCAN+rVV10": [3.3, 5.0, 6.1], "optB88-vdW": [3.5, 5.1, 6.2], "RPBE": [3.5, 5.1, 6.2], "range": [1.0, 0.8, 0.7], "range_without_RPBE": [1.0, 0.8, 0.7]}}}, "in_rev-vdW-DF2": {"apart": {"CH3C(CH2)CH2*": "C to 2 Mo (×2); C to 1 Mo", "tmm*": "C to 1 Mo (×3); C to 2 Mo", "H*": "H to 2 Mo"}, "along_the_path": {"before": {"eV_against_the_top_on_the_structures_mesh": -0.35, "parting_C8–H11_Å": 1.1, "bonded": "C to 2 Mo (×2); C to 1 Mo"}, "top": {"eV_against_the_top_on_the_structures_mesh": 0.0, "parting_C8–H11_Å": 1.51, "bonded": "C to 2 Mo; C to 1 Mo (×3); H to 1 Mo"}, "after": {"eV_against_the_top_on_the_structures_mesh": -0.43, "parting_C8–H11_Å": 2.52, "bonded": "C to 2 Mo; H to 1 Mo; C to 1 Mo (×3); H to 3 Mo"}}, "at_the_top": {"bonds_to_the_slab_Å": {"C1–Mo(s)": [2.27, 2.59], "C4–Mo(s)": [2.32], "C5–Mo(s)": [2.32], "C8–Mo(s)": [2.37], "H11–Mo(s)": [1.85]}, "own_bonds_Å": {"C1–C4": 1.48, "C4–C5": 1.43, "C4–C8": 1.46}, "bader_charge_e": -0.92, "bader_charges_e": {"C1": -0.33, "C4": -0.1, "C5": -0.24, "C8": -0.15}, "work_function_eV": {"clean": 4.27, "with_it": 3.91}, "d_band_centre_of_the_bonded_atoms_when_clean_eV": -0.13, "largest_move_of_a_slab_atom_Å": 0.17, "wavenumbers_cm-1": "899i 82 140 152 287 342 370 392 424 432 558 586 649 803 820 888 980 998 1027 1048 1073 1277 1309 1354 1402 1420 1526 2645 2888 2977 2979 3053 3063", "structure_Å": "C1 0.00 0.00 1.57; H2 0.60 0.87 1.98; H3 0.46 -0.90 2.03; C4 -1.43 0.16 1.95; C5 -2.11 1.41 1.93; H6 -3.00 1.51 2.55; H7 -1.51 2.32 1.82; C8 -2.29 -0.99 2.16; H9 -3.10 -0.85 2.89; H10 -1.80 -1.97 2.24; H11 -3.14 -1.50 1.02; Mo(s) -0.33 -0.34 -0.65; Mo(s) 1.36 1.59 0.05; Mo(s) -2.91 0.13 0.17"}}, "run_times": ["a search for a fragment's poses with the learned potential PET-MAD (95 atoms): 440 s on 16 vCPUs (AMD EPYC).", "a search for a step's saddles with the learned potential PET-MAD (95 atoms): 995 s on 16 vCPUs (Intel Xeon).", "rev-vdW-DF2 search for a saddle and its ends in our DFT code, with the learned potential PET-MAD choosing the steps, 2 runs (95 atoms): 841 to 1,945 s each on 16 vCPUs (AMD EPYC, Intel Xeon).", "rev-vdW-DF2 relaxation of a slab in our DFT code (84 atoms): 71 s on 16 vCPUs (Intel Xeon).", "rev-vdW-DF2 single point on a slab in our DFT code, with a search for lower electronic states, 3 runs (84 to 95 atoms): 73 to 595 s each on 16 vCPUs (AMD EPYC, Intel Xeon).", "r²SCAN+rVV10 single point on a slab in our DFT code, with a search for lower electronic states, 2 runs (84 to 95 atoms): 220 to 716 s each on 16 vCPUs (AMD EPYC).", "optB88-vdW single point on a slab in our DFT code, with a search for lower electronic states, 2 runs (84 to 95 atoms): 70 to 135 s each on 16 vCPUs (AMD EPYC).", "RPBE single point on a slab in our DFT code, with a search for lower electronic states, 2 runs (84 to 95 atoms): 80 to 96 s each on 16 vCPUs (AMD EPYC, Intel Xeon).", "searches for saddles and their ends with a learned potential, and not DFT (95 atoms): 21 s on one shared H100.", "rev-vdW-DF2 force constants of an adsorbate by finite differences in our DFT code, 2 runs (95 atoms): 779 to 1,618 s each on 16 vCPUs (AMD EPYC, Intel Xeon)."]}